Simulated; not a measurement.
{"formula": "Sc3MgPd4", "space_group": "I4/mmm", "property": "electric field gradients and quadrupole couplings", "method": {"name": "r²SCAN", "program": "dft", "known_error": "In our tests on 74 crystals, 83 quadrupole couplings of various elements lay typically 10% from the measured ones, and within 25% four times in five, though small ones can be far off."}, "caution": "Some of these results are doubtful; see the notes after them.", "values": {"sites": null}, "structure": {"cell": {"a": 4.61, "c": 13.086}, "sites": [["Sc", "2a", 0, 0, 0], ["Sc", "4e", 0, 0, 0.2536], ["Mg", "2b", 0, 0, 0.5], ["Pd", "8g", 0, 0.5, 0.1258]], "relaxed_in": "r²SCAN", "starting_structure": "a calculated one from the Alexandria database"}, "ground_state": {"method": "r²SCAN", "program": "dft", "energy_above_hull_meV_per_atom": 1, "magnetic_order": "none"}, "notes_on_the_results": {"notes": ["The gradients are for atoms at rest. Vzz is the tensor's principal value of largest size, in 10²¹ V/m², and η its asymmetry. C_Q is the size of eQVzz/h, for ⁴⁵Sc, which has spin 7/2 and Q = −220 mb (Stone, IAEA, INDC(NDS)-0833, 2021). A site's number counts its element's sites in the structure's order. None is given as a value, since a gradient at Sc didn't settle.", "The gradient at Sc1 didn't settle, since its Vzz of about −0.13 changes by 0.07 on a coarser mesh of k-points.", "At Sc2, Vzz = −0.017 along c and η = 0, so ⁴⁵Sc has C_Q = 0.091 MHz and its highest NQR line at 0.020 MHz. A coarser mesh of k-points changes it by 166%.", "Vzz at other sites: Mg +0.09, Pd +1.83.", "At another element's site that isn't called unsure, a coarser mesh of k-points may change the gradient by up to a quarter, or by 0.04 × 10²¹ V/m² where it is small."]}, "run_times": {"this_property": ["r²SCAN single point with electric field gradients (8 atoms, 3,087 k-points): 11 s on 16 vCPUs (AMD EPYC).", "r²SCAN single point with electric field gradients (8 atoms, 1,600 k-points): 20 s on 4 vCPUs (AMD EPYC).", "Together these used 4.3 vCPU-minutes."]}}